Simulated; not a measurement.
{"material": "amorphous C₅₇B₃₅Si₈ at 2.946 g/cm³", "nominal_atomic_percent": {"B": 35.0, "C": 57.0, "Si": 8.0}, "how_its_cells_were_made": "Learned potentials (NEPs) cooled 6 melts of about 100 atoms (starting temperature 4200 to 4700 K) at 9.4 to 150 K/ps, at the stated density. Of several coolings of each, the amorphous one of lowest energy was annealed by the learned potential PET-MAD. The amorphous ones were 3 from NEP89 and 3 from the NEP fitted to PBEsol. VASP, in r²SCAN+rVV10 without spin, then relaxed each glass's atoms at 0 K. Springs hindered gas molecules from forming while it was hot. The density is an input. So fast a quench leaves far more dangling bonds than a real film has, and the composition may really crystallise or unmix.", "cell": "Number 4 of 6. One cell's values scatter about the glass's.", "atoms_in_the_cell": {"B": 36, "C": 58, "Si": 8}, "structure": {"method": "A learned potential's quench, last relaxed in r²SCAN+rVV10 by our DFT code.", "cubic_cell_side_angstrom": 9.04, "positions_angstrom": {"B": [[0.46, 8.95, 0.05], [2.6, 5.7, 1.85], [5.25, 8.24, 7.06], [6.4, 8.75, 3.42], [3.15, 8.19, 3.43], [4.83, 6.48, 6.28], [6.56, 6.39, 4.21], [5.41, 2.1, 1.13], [0.32, 7.49, 8.33], [4.57, 4.38, 6.83], [9.04, 3.09, 6.16], [1.59, 4.74, 4.02], [2.23, 5.05, 7.01], [0.85, 3.87, 2.75], [8.82, 0.08, 3.0], [3.92, 2.94, 2.22], [5.0, 1.25, 3.73], [7.91, 1.21, 5.03], [7.21, 1.82, 2.16], [1.42, 2.95, 4.18], [1.86, 6.73, 8.38], [2.01, 2.11, 7.2], [3.45, 7.77, 0.89], [5.16, 4.32, 1.76], [1.7, 9.03, 2.13], [2.23, 6.99, 5.29], [8.76, 1.42, 7.9], [0.15, 7.21, 6.7], [8.72, 2.51, 3.49], [7.7, 6.83, 7.64], [6.94, 5.43, 8.32], [4.96, 6.98, 2.2], [0.37, 6.61, 2.98], [7.24, 5.04, 6.59], [0.69, 5.11, 5.42], [6.32, 3.74, 7.46]], "C": [[1.48, 0.74, 0.74], [4.29, 7.56, 4.19], [3.59, 1.74, 3.3], [3.39, 6.96, 2.2], [3.04, 0.04, 7.89], [0.52, 9.02, 7.47], [1.28, 5.45, 2.62], [1.34, 6.23, 6.25], [4.32, 0.44, 7.18], [3.07, 2.55, 5.99], [7.78, 9.03, 4.09], [6.66, 1.22, 6.0], [2.85, 0.9, 0.14], [3.08, 2.35, 8.9], [4.93, 3.93, 8.3], [6.54, 8.73, 6.32], [1.33, 3.15, 1.42], [3.7, 0.24, 1.24], [5.95, 0.83, 2.52], [4.99, 1.72, 7.53], [5.96, 8.56, 0.57], [3.22, 7.56, 8.35], [1.78, 8.09, 4.28], [0.84, 1.82, 1.43], [8.04, 5.07, 0.47], [4.58, 6.88, 7.79], [6.87, 8.18, 7.63], [0.89, 8.06, 2.97], [0.51, 2.73, 7.58], [6.91, 2.28, 0.67], [4.55, 4.2, 3.22], [3.76, 6.71, 5.19], [2.8, 3.31, 1.02], [4.34, 2.64, 8.38], [8.82, 1.45, 2.33], [1.86, 0.49, 7.03], [2.05, 5.18, 8.55], [5.4, 1.59, 5.16], [7.2, 3.14, 3.28], [5.59, 7.41, 3.6], [3.06, 4.79, 0.62], [5.14, 0.55, 1.18], [3.1, 0.47, 2.59], [5.86, 4.36, 5.92], [6.19, 5.89, 5.67], [5.42, 6.12, 8.85], [4.31, 1.66, 6.19], [5.85, 7.11, 0.95], [7.14, 8.94, 8.85], [0.2, 2.04, 5.02], [4.59, 4.9, 0.36], [7.34, 1.42, 8.55], [3.24, 4.12, 6.14], [2.65, 2.07, 4.48], [6.48, 1.99, 7.34], [8.41, 4.44, 5.73], [7.89, 6.24, 3.34], [8.34, 8.11, 0.47]], "Si": [[7.0, 3.9, 1.41], [7.8, 7.76, 5.39], [5.74, 3.35, 4.36], [3.43, 4.94, 4.47], [7.68, 6.64, 1.39], [0.53, 4.1, 8.92], [1.69, 0.65, 5.19], [8.24, 4.52, 3.84]]}}, "density": {"method": "It's an input.", "g_per_cm3": 2.95}, "pressure": {"method": "The static pressure at that density, in r²SCAN+rVV10 by our DFT code.", "known_error": "It was within 1.5 GPa of VASP's in 19 films. It depends on the quench, and isn't a prediction of a deposited film's stress.", "caution": "Some of these results are doubtful; see the notes after them.", "gpa": 11.8, "notes_on_the_results": {"caution": ["At this density the quenched network is strongly compressed, so the values below aren't those of a film that is free of stress."]}}, "thermal_conductivity": {"method": "Calculated by the harmonic theory of Allen and Feldman, in r²SCAN+rVV10 without spin, by our plane-wave PAW DFT code. That relaxed the cell's atoms again at its volume, to 0.003 eV/Å, and found its force constants by perturbation theory, at 500 eV and the k-point (¼, ¼, ¼). They were interpolated to 4×4×4 wavevectors, with the long-ranged forces of the Born charges. A mode's diffusivity sums its couplings to the others by the heat flux, and we gave that sum's delta function a Gaussian's standard deviation of 2.4 meV, which is four spacings of the lower half of the modes. The modes have Bose–Einstein statistics, and the structure is frozen at every temperature. Anharmonicity, the long free paths of sound waves, any electrons' heat and a film's interfaces are left out.", "known_error": "It failed its check, and can read far too low. For 17 films of silicon nitride, silicon and carbon at room temperature, it gave a median 0.7 of the measured value, and 0.4 to 1.0 for eight in ten. It told them apart no better than one constant does. Hydrogenated silicon came out at a third of the measured value, and a bulk diamond-like carbon at under a tenth. Three carbon films read 0.8 to 1.5 at room temperature, and 0.4 to 0.9 at 100 K.", "cautions": ["Some of these results are doubtful; see the notes after them."], "at_300_k_w_per_m_k": 1.79, "along_x_y_and_z_at_300_k_w_per_m_k": [1.97, 1.63, 1.77], "by_temperature_w_per_m_k": {"100 K": 0.477, "150 K": 0.865, "200 K": 1.23, "250 K": 1.54, "300 K": 1.79, "400 K": 2.15, "500 K": 2.37, "600 K": 2.51}, "notes_on_the_results": {"cautions": ["In this cell, halving or doubling the Gaussian changes the value at 300 K by 10%.", "In this cell, halving or doubling the Gaussian changes the value at 100 K by 31%."]}}, "dielectric_response": {"method": "Perturbation theory in r²SCAN+rVV10 by our DFT code, on a shifted 2×2×2 mesh, with the ions' part from the harmonic modes at Γ. One soft mode can dominate that part in a cell.", "known_error": "These weren't checked against measurements, and defect levels in a quenched cell's gap can inflate them. In 16 cells the electronic constant was a median 7% above that of a method in VASP, and the static one 11%.", "electronic_dielectric_constant": 12.6, "static_dielectric_constant": 18.0, "mean_born_charges_e": {"B": 1.17, "C": -1.11, "Si": 2.79}}, "run_times": ["r²SCAN+rVV10 relaxation, perturbation theory with a field and Allen–Feldman sums in our DFT code (102 atoms): 367 s on 16 vCPUs (AMD EPYC)."]}